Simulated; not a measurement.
{"formula": "SrBi2Ta2O9", "space_group": "Cmc2_1", "property": "point defect", "of": {"defect": "Pb on Bi's site"}, "method": {"name": "r²SCAN supercell at one k-point, searched from several starting structures in PBEsol, corrected for its size, and set against HSE06's band edges, with the energies of the states that are stable or nearly so from a larger supercell of 252 atoms", "program": "VASP 6.6.1, with our DFT code for the band edges and the permittivity, and pydefect 0.10.1 for the correction", "known_error": "Twenty-four acceptors' levels were 0.26 eV from measured ones on average, and mostly too deep; formation energies were 0.5 eV off for Schottky and Frenkel pairs, nearly all in halides, and a like calculation of neutral oxygen vacancies was 0.8 eV off; those tests had no larger supercell, with which 21 acceptors' error fell from 0.22 to 0.16 eV."}, "notes": ["Charges from +1 to −1 were calculated, in a supercell of 112 atoms whose images lie 11.1 Å apart. There, at one mean-value k-point, away from Γ, VASP relaxed 15 defect structures with PBEsol, and then, with r²SCAN, the best at each charge that the defect held. A relaxation stops, often at its first step in the second functional, once it is predicted to gain under 4 meV more in the first or 8 meV in the second, and that gain is counted. One that runs out of steps may have up to 50 meV left. The size correction (after Kumagai and Oba) uses a static permittivity of 66 to 86 by axis.", "Spin–orbit coupling is left out, and could move a level in the 6p shell of Pb by half an eV or more, though hardly one in its 6s shell.", "Only the nearest neighbours are listed, so longer bonds may be left out. In such a compound of Bi and Ta, HSE06's gap may be too wide as well as too narrow, and the levels' depths err with it. The edges' error also passes into the formation energies of charged states, and of those with a shallow or localised carrier."], "caution": "Some of these results are doubtful; see the notes after them.", "structure": {"cell": {"a": 25.136, "b": 5.553, "c": 5.558}, "sites": [["Sr", "4a", 0, 0.2479, 0], ["Bi", "8b", 0.1999, 0.2819, 0.0865], ["Ta", "8b", 0.0833, 0.2521, 0.4971], ["O", "4a", 0, 0.2068, 0.4828], ["O", "8b", 0.0675, 0.491, 0.7453], ["O", "8b", 0.0836, 0.0132, 0.2252], ["O", "8b", 0.1567, 0.317, 0.4772], ["O", "8b", 0.2502, 0.0203, 0.2954]], "relaxed_in": "r²SCAN", "starting_structure": "a measured one from the Crystallography Open Database"}, "values": {"host_band_gap_eV": 3.75, "stable_charges": [-1], "further_charges_may_be_stable": true, "transition_levels": [], "formation_energy_with_fermi_level_at_valence_band_top_eV": {"-1": 2.26}, "formation_energy_with_fermi_level_in_mid_gap_eV": 0.38, "growth_for_these_energies": {"favours_the_defect": "most", "chemical_potentials_from_elements_at_0_K_eV": {"Pb": -1.4, "Bi": -1.67}, "in_equilibrium_with": ["O₂ gas at 1000 K and 1 bar", "solid Sr₂Ta₂O₇ from the Materials Project", "solid PbO from the Materials Project", "solid Pb₁₄Ta₁₀O₃₉ (structure by analogy)"]}}, "ground_state": {"method": "r²SCAN", "program": "our DFT code", "energy_above_hull_meV_per_atom": 0, "magnetic_order": "none"}, "notes_on_the_results": {"notes": ["Aligned by the mean electrostatic potential, HSE06's valence-band top lies 0.57 eV below r²SCAN's, and its conduction-band bottom 0.24 eV above r²SCAN's, whose gap is 2.93 eV with the supercell's settings. These values leave out spin–orbit coupling, which narrows the ground state's gap by 0.02 eV. Unless it is said below, a deep level stays put while those edges move, so its depth changes by that edge's shift.", "With r²SCAN, VASP also relaxed the states that are stable or nearly so in a larger supercell, of 252 atoms whose images lie 15.1 Å apart, and corrected them likewise. That changed their energies by +0.02 eV at +1, 0.00 eV at 0, 0.00 eV at 0 with the hole trapped and −0.02 eV at −1. The results include those changes, while the structures, the relaxation that follows a capture and any other state's energy are the first cell's. Counting from the valence-band top, the first cell alone gave (+1/−1) at 1.25 eV. Not all of that is settled.", "At a charge of −1, it has 6 O at 2.40 to 2.70 Å, where Bi had 6 O at 2.16 to 2.65 Å. At a charge of +1, it has 6 O at 2.16 to 2.40 Å, where Bi had 5 O at 2.16 to 2.55 Å.", "The following capture's numbers are only for information, and aren't settled, since the energy of one of its two charges isn't. At a charge of 0 the defect can capture an electron from the conduction-band bottom, which frees 2.72 eV. The atoms then move, by 4.8 amu^½ Å in mass-weighted distance, and give 1.03 eV to phonons, so the emission peaks at 1.69 eV. Of that relaxation, 0.31 eV is the correction for the cell's size, mostly for the ions' polarisation beyond it. The motion and its forces are only those within the cell. By the forces that set off that motion, the phonons' mean energy is 52 meV, and so the Huang–Rhys factor is 20. That makes the band 0.55 eV wide at half its height in the cold, and 0.62 eV at 300 K. The two states' parabolas cross 0.70 eV up, which is the classical barrier to capture without light. Any error in HSE06's gap passes into these energies. This capture is at the level (0/−1), 1.03 eV above the valence-band top and 2.72 eV below the conduction-band bottom. That isn't among the levels above, since the state at a charge of 0 misses being stable by 0.20 eV where it comes nearest. In that state, with one unpaired electron and 66% of the atoms' spin on one Pb and three O, it has 6 O at 2.24 to 2.60 Å, where Bi had 6 O at 2.16 to 2.65 Å.", "At a charge of +1, but for the move of the valence-band top to HSE06's, holes are bound hardly more deeply than in the perfect crystal, if at all, and may lie on the host. So that charge isn't counted. Whether a charge more positive than −1 is stable isn't known, since that turns on an energy that this method can't give.", "These numbers aren't settled, and are only for information. With the Fermi level at the valence-band top, the formation energy came out at −0.21 eV at a charge of +1 and 1.23 eV at 0. Counted from the valence-band top, the runs put the level (+1/−1) at 1.23 eV.", "O₂ is taken as no richer than at 1000 K and 1 bar, and all else is at 0 K. With the Fermi level less than 1.49 eV below the conduction-band bottom its energy is below zero, so it would form until it had pushed the Fermi level back.", "The remaining notes are on the crystal's structure and ground state.", "Without spin–orbit coupling, a wide gap in r²SCAN of an oxide of Bi is typically within about 10% of the measured edge of absorption."]}, "run_times": {"this_property": ["Our DFT code, r²SCAN single point (28 atoms, 36 k-points): 13 s on 4 vCPUs (AMD EPYC).", "Our DFT code, HSE06 single point with band energies (28 atoms, 36 k-points, bands at 3 k-points): 3.7 min on 16 vCPUs (AMD EPYC).", "Our DFT code, r²SCAN single point with band energies (28 atoms, 72 k-points, bands at 4 k-points): 10 s on 16 vCPUs (AMD EPYC).", "Our DFT code, r²SCAN DFPT Γ-point phonons, permittivity and Born charges with their ground state (28 atoms, 48 k-points, further k-points of its own for the field's response): 2.9 min on 16 vCPUs (AMD EPYC).", "pydefect, finite-size charge corrections, 26 runs: 2 to 4 s each on 4 vCPUs, summing to 63 s.", "Its runs, timed or not, include those on the perfect crystal, and any on an element, but not those behind its hull of competing phases."]}}